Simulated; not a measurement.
{"formula": "YAgGa2", "space_group": "Cmcm", "property": "orbital make-up of the electronic states", "method": {"name": "r²SCAN, with Löwdin's projections of the states", "program": "our DFT code", "known_error": "In our tests on 61 crystals, our DFT code and VASP agreed within 0.05 eV on a centre and 1 point on a share nine times in ten, but another choice of orbitals often changes a share by 10 to 60% of itself, and typically moves a centre by 0.1 eV, or by 0.3 for an early metal's d and 0.7 for a metal's p."}, "notes": ["Our DFT code projects the states on free atoms' orbitals, made orthogonal by Löwdin's method, and our own script averages over energy, so counts and shares are approximate.", "A shell's centre is the mean energy of the middle 80% of its filled states, over all its element's atoms, and its marks are the means around their 10% and 90% points. Its count includes its share of the bonds, so a formally empty shell has one too.", "Energies are from the Fermi level, and states are counted down to −12 eV, or −17 for Y 4d, Ga 4s and Ga 4p. A shell may have gaps between its marks, so its centre is a mean and needn't be a level. Weight in a distant band can pull a mark far out, and the centre too.", "Densities of states are of both spins, and are converged to about 5%, except beside narrow peaks and in dips. Those at the Fermi level are averaged over about 0.1 eV, so beside a steep edge they take in its tail.", "The rest of the states lies in shells that aren't named, such as most elements' outer s, or in no orbital, as between the atoms. Most metals' empty p shells aren't projected on, so their neighbours' counts and shares take in part of that weight.", "The d shell of Y is wide enough to take in part of the neighbours' states, so its weight in the filled states and at the Fermi level can be too high."], "caution": "The crystal's structure or ground state is in some doubt; see the notes after the results.", "values": {"filled_shells": {"Y 4d": {"electrons_per_atom": 2.1, "centre_eV": -2.47, "lower_mark_eV": -7.0, "upper_mark_eV": -0.3}, "Ag 4d": {"electrons_per_atom": 9.7, "centre_eV": -5.58, "lower_mark_eV": -6.3, "upper_mark_eV": -4.6}, "Ga 4s": {"electrons_per_atom": 1.1, "centre_eV": -6.86, "lower_mark_eV": -9.3, "upper_mark_eV": -2.4}, "Ga 4p": {"electrons_per_atom": 2.4, "centre_eV": -3.08, "lower_mark_eV": -7.2, "upper_mark_eV": -0.8}}, "states_at_the_fermi_level_per_eV_per_atom": 0.36, "mean_states_per_eV_per_atom_in_ranges_from_the_fermi_level": {"−1.5 to 0 eV": 0.43, "−0.3 to 0 eV": 0.38, "0 to 0.3 eV": 0.34, "0 to 1.5 eV": 0.33}, "shares_at_the_fermi_level_percent": {"Y 4d": 46, "Ga 4p": 36, "Ga 4s": 6, "Ag 4d": 6, "the rest": 6}, "states_at_the_fermi_level_per_eV_per_atom_of_its_element": {"Y 4d": 0.66, "Ag 4d": 0.083, "Ga 4s": 0.045, "Ga 4p": 0.26}}, "structure": {"cell": {"a": 4.515, "b": 10.4, "c": 6.589}, "sites": [["Y", "4c", 0, 0.0943, 0.25], ["Ag", "4c", 0, 0.7989, 0.25], ["Ga", "8f", 0, 0.3833, 0.0534]], "relaxed_in": "r²SCAN", "starting_structure": "a calculated one from the Alexandria database"}, "ground_state": {"method": "r²SCAN", "program": "our DFT code", "energy_above_hull_meV_per_atom": 62, "magnetic_order": "none"}, "notes_on_the_results": {"notes": ["Within 1.5 eV of the Fermi level the density of states, per eV and atom and averaged over about 0.1 eV, is highest (0.57) at −1.25 eV. It stays above half of that from −2.33 to −0.53 eV, which reaches beyond those 1.5 eV. Within 1.5 eV of the Fermi level it is lowest (0.23) at +1.40 eV.", "The remaining notes are on the crystal's structure and ground state.", "Another structure of this formula, one built by analogy with a form of TbAgGa₂, in space group Pnma, lies 41 meV per atom below the crystal."]}, "run_times": {"this_property": ["Our DFT code, r²SCAN single point with density of states (8 atoms, 486 k-points, 2,560-point k-mesh for the density of states): 22 s on 16 vCPUs (AMD EPYC)."]}}